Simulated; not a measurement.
{"formula": "YTa2CrC4", "space_group": "Cmcm", "property": "magnetocrystalline anisotropy and orbital moments", "method": {"name": "r²SCAN with spin–orbit coupling, in the projected form, by second variation, summed by tetrahedra", "program": "dft", "known_error": "On 20 ferromagnetic metals in our tests, given their measured structures and orders, it had the measured easy direction for 16 and the anisotropy constant within a factor of two for 10, but another order can reverse its sign. r²SCAN has no unique form for spins that can tilt. On 60 random magnets with small cells, in the DFT code but with smearing, older PAW data and coarser k-meshes, the spin–orbit part in its multicollinear form, which we trust less, differed from the projected form's by a median of 21%, and had the other sign for 6. In the projected form, second variation came within 10% of self-consistent runs for 56 of the 58 of those that had both."}, "notes": ["With so heavy an element, second variation can be a third off a self-consistent result.", "The anisotropy is for 0 K, and includes the dipolar energy. We haven't tested the orbital moments against measurements.", "An element's sites are numbered as they come in the structure.", "The remaining notes are on the crystal's structure and ground state.", "r²SCAN puts the magnetic metals Cr, Fe and Co too low in energy beside many of their compounds, so one that has been made can seem unstable, most of all where that element is among its competing phases.", "r²SCAN can give a metal moments that are too large, or that the real one lacks, and can choose the wrong order."], "values": {"anisotropy_constant_MJ_per_m3": 0.022, "anisotropy_energy_meV_per_magnetic_atom": 0.013, "easy_axis": "a", "hard_axis": "c", "direction_is_clear_of_the_k_point_error": false, "orbital_moments_μB": {"spins along a": {"Y": -0.002, "Cr": -0.005}, "spins along b": {"Y": -0.003, "Cr": 0.001}}}, "structure": {"cell": {"a": 3.202, "b": 11.041, "c": 10.956}, "sites": [["Y", "4c", 0, 0.1025, 0.25], ["Ta", "8f", 0, 0.37, 0.0417], ["Cr", "4c", 0, 0.8353, 0.25], ["C", "4a", 0, 0, 0], ["C", "4c", 0, 0.4295, 0.25], ["C", "8f", 0, 0.2639, 0.6159]], "relaxed_in": "r²SCAN", "starting_structure": "a calculated one from the Alexandria database"}, "ground_state": {"method": "r²SCAN", "program": "dft", "energy_above_hull_meV_per_atom": 51, "magnetic_order": "antiferromagnetic"}, "notes_on_the_results": {"notes": ["In the calculated order, spins are parallel out to 5.75 Å, and opposed in all of the Cr–Cr pairs at 6.01 Å and in none at 6.40 Å. The real crystal's pattern can be another.", "Spin–orbit coupling is added to the collinear state by second variation. In r²SCAN the spin moments within atomic spheres are Y ±0.04, Cr ±0.64, C2 ±0.07 μB.", "The easiest direction comes out as a. Spins along b cost 0.0130 meV per magnetic atom more, and along c, the hardest, 0.0537. The barrier between the first two is K = 0.0215 MJ/m³, to within about 0.0184 from the k-points and how they are summed. K is too near its error, so which direction is easier isn't settled.", "In meV per magnetic atom, the energy along b less that along a is made of +0.0133 from spin–orbit coupling in second variation with smearing, −0.0013 from removing the smearing and +0.0010 from the dipolar fields between the atoms (without a sample's shape). Half the change in each element's spin–orbit energy is Y −0.0187, Ta +0.0189, Cr +0.0046, C +0.0001. That splits what two elements cause together equally between them, and would add up to the first part if second order were exact. Here the shares add up to +0.0049, which is far from it, so they are at best a rough guide to which element causes the anisotropy.", "Orbital moments are means over a site's atoms, projected on orthogonalised (Löwdin) atomic orbitals, in second variation, and positive where parallel to the atom's spin.", "The dipolar part is summed over the spin density of the run without spin–orbit coupling. It leaves out each atom's field on itself, taking an atom to be all the points that lie nearest to it. With touching spheres as the atoms, it would be +0.0000 meV per magnetic atom, in place of +0.0010.", "In its projected form, r²SCAN sees the spin density only along the direction that is being tested, so a tilt of the spins away from that direction has no exchange field.", "The finest k-mesh has 1,536 points. The directions' energies are summed on it by tetrahedra, which have no smearing but converge more slowly with the k-mesh. The density, the spin and orbital moments and the elements' shares have a Gaussian smearing of 0.1 eV. The PAW data and the cutoff, of 528 eV, are the defaults of the DFT code."]}, "run_times": {"this_property": ["r²SCAN single point (16 atoms, 192 k-points, spin-polarised): 45 s on 8 vCPUs (Intel Xeon).", "NumPy and SciPy, dipolar sum over the spin density: 6 s on 8 vCPUs (Intel Xeon).", "r²SCAN single point with force-theorem magnetic anisotropy, continued from the converged state, 2 runs (16 atoms, 192 k-points, spin-polarised): 1.7 min and 5.6 min (1,536-point k-mesh for the non-self-consistent bands) on 8 vCPUs (Intel Xeon).", "Together these used 65 vCPU-minutes."]}}